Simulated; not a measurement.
{"formula": "Ba4ZnTiTa2O12", "space_group": "I4_1/amd", "property": "elastic stiffness", "method": {"name": "r²SCAN, from the stresses under small strains with the atoms relaxed, at 0 K", "program": "dft", "known_error": "In our tests of r²SCAN on semiconductors and insulators without moments, the bulk modulus was typically 6% from the measured one (167 crystals), and the shear modulus 4%, mostly too high (57)."}, "notes": ["The values leave out spin–orbit coupling.", "The remaining notes are on the crystal's structure and ground state.", "The gap in r²SCAN is typically 20 to 30% too narrow, by our tests."], "caution": "Some of these results are doubtful; see the notes after them.", "values": {"bulk_modulus_GPa": null, "shear_modulus_GPa": null, "young_modulus_GPa": null, "poisson_ratio": null, "elastically_stable": null, "elastic_constants_GPa": null, "density_g_per_cm3": 7.5}, "structure": {"origin_choice": 2, "cell": {"a": 8.112, "c": 16.376}, "sites": [["Ba", "16f", 0.2432, 0, 0], ["Zn", "4a", 0, 0.75, 0.125], ["Ti", "4b", 0, 0.25, 0.375], ["Ta", "8e", 0, 0.25, 0.1264], ["O", "8e", 0, 0.25, 0.0091], ["O", "8e", 0, 0.25, 0.2548], ["O", "16h", 0, 0.0021, 0.3783], ["O", "16h", 0, 0.0091, 0.1298]], "relaxed_in": "r²SCAN", "starting_structure": "a calculated one from the Alexandria database"}, "ground_state": {"method": "r²SCAN", "program": "dft", "energy_above_hull_meV_per_atom": 8, "magnetic_order": "none"}, "notes_on_the_results": {"notes": ["Two cells with opposite strains lie on average 0.19 meV per atom lower than they would if their stress were linear in the strain, so the stresses give no reliable elastic constants. That happens where the structure is a shallow saddle at 0 K, so that a small strain of either sign tips its atoms off their places.", "A linear fit to the stresses all the same gives, in GPa, C₁₁ = 258, C₁₂ = 111, C₁₃ = 111, C₃₃ = 231, C₄₄ = 98.9, C₆₆ = 107 (atoms relaxed under strains of about 1%, x along a and y in the plane of a and b). Hill's mean of those gives a bulk modulus of 157 GPa and a shear modulus of 86.8 GPa. These numbers may be far off, and don't count as results.", "The remaining notes are on the crystal's structure and ground state.", "Learned potentials relaxed some other structures of this formula and put them higher, and DFT didn't calculate them, so one may still be lower."]}, "run_times": {"this_property": ["r²SCAN relaxation in a fixed cell for the elastic constants, 5 runs (40 atoms, 32 k-points): from 9 s (1 step) to 43 s (8 steps) on 16 vCPUs (AMD EPYC), summing to 2.3 min."]}}